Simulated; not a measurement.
{"fragment": "CF", "formula": "CF", "covered_by": "I*, 6 in the cell, or 5.9 a nm²", "face": "Ru(0001)", "about": "Part of a network of reactions for the thermal atomic layer deposition of Ru on itself. The slab was cut from the crystal at rev-vdW-DF2's lattice (a = 2.711, c = 4.276 Å), and is 6.4 Å thick, with its lowest 50% of atoms held. In rev-vdW-DF2's tests of this slab with Cl, CO and an adatom, a finer k-mesh than the energies' moved an energy of adsorption by up to 0.01 eV (0.5%), a wider cell (where the site was the same) by 0.01 eV (0.6%), and more held layers by 0.07 eV (3.3%), where the percentages are of those energies' mean size.", "method": "Plane-wave PAW DFT in our DFT code. rev-vdW-DF2 made the structures and vibrations, from starts that learned potentials proposed, and r²SCAN+rVV10, optB88-vdW and RPBE are single points on those structures. optB88-vdW is close kin to rev-vdW-DF2, so their agreement shows little. RPBE has no dispersion, so it binds large fragments too weakly, to the slab and to each other. A star marks what is adsorbed. Energies are electronic, with no zero-point energy unless they say so. PET-MAD ran with D3 dispersion. The slab is Ru64, with its lowest 32 atoms held, in a cell of 1.02 nm² by 22.5 Å, with a dipole correction. Its k-mesh is 2×2 shifted for structures and 3×3 shifted for energies, which are extrapolated from a Gaussian smearing of 0.2 eV. Each energy had a search for lower electronic states. rev-vdW-DF2's also tested for a magnet, and the other methods have spin only where it found one. In a bond or a structure the slab's atoms are marked (s) and the layer's (l), and z is from the slab's highest atom under the layer alone. Atoms count as bonded within 1.22 times the sum of their covalent radii plus 0.1 Å, and hollows of different stacking aren't told apart. Wavenumbers are with the slab held still, so by the reduced mass the stretch of a bond to one of its atoms is too low, by up to about half where that atom is much the lighter. The layer is held still too, so the stretch of a heavy atom's bond to one of its light atoms can be several times too low. The layer's copies are spectators, and whatever the equation names is added to them. Every structure has that same count, which stay whole on the slab but are arranged anew, and its energy is taken against the layer alone, as its own search arranged it, which needn't be the lowest way. What is added can squeeze the spectators into the rest of a small cell, which can cost more than on a wide face at this coverage. Only a metal atom that is added, bare or in a complex, may bond to spectators, and not if one of its ligands is their like. Any other bond to one counts as another species, and so as another step. Whether such a layer would form, or last at a process's temperature, isn't tested here.", "the_layer_alone_in_rev-vdW-DF2": {"copies_by_their_bonds": {"I to 3 Ru": 6}}, "known_errors": ["Against 9 binding energies of H, O and small molecules on Ru, Rh and Ir, derived from measurements, the mean absolute error was 0.33 eV (29% of the mean size) in rev-vdW-DF2, 0.49 (43%) in r²SCAN+rVV10, 0.33 (29%) in optB88-vdW and 0.29 (25%) in RPBE. In rev-vdW-DF2, all of them were too strong. RPBE's error is mostly that of NH₃ and two alkanes, which it binds too weakly or not at all. In rev-vdW-DF2, 7 differences between them of over 0.2 eV (0.61 on average) were 25% off, and 100% had the right sign. So rev-vdW-DF2 missed our pass mark (0.2 eV and 25%, with differences under 50% off and 85% right in sign). Trends between faces are barely tested. No measured case had a halogen, a precursor or a large ligand, or was on Mo or a compound.", "That check is of clean faces. Among spectators only two values were checked, water's binding among O on Ru and CO's barrier to burning among O on Rh (with 0.44 of a layer, against the measured 0.5), and the mean absolute error was 0.18 eV (20% of the mean size) in rev-vdW-DF2, 0.33 (37%) in r²SCAN+rVV10, 0.18 (21%) in optB88-vdW and 0.27 (30%) in RPBE. These are too few for a pass.", "A lower arrangement may exist. A fragment that is no step's reactant has seldom had such a start.", "Of 161 random states and tops on covered faces, a search twice as long from another seed found one lower by over 0.1 eV for 29 (18%), by 1.12 eV at most, and only a higher one for 25. It found one for 1 of the 2 that had none.", "In 14 random cases with no spin in the narrower cells, VASP's r²SCAN+rVV10 gave the saddles' heights over their two ends within 0.008 eV of this program's on average (1.0% of their mean size), and 0.04 eV at worst."], "search": "The learned potential PET-MAD relaxed 72 starts, and then 32 changes to the lowest. Some were set aside, as it bonded to a spectator (19 starts). Another learned potential relaxed the lowest again. DFT relaxed 5 of the proposed structures.", "reaction": "CH4(g) + HF(g) → CF* + 2.5 H2(g)", "its_energy_eV": {"covered": {"rev-vdW-DF2": 1.49, "r²SCAN+rVV10": 1.6, "optB88-vdW": 1.49, "RPBE": 2.17, "range": "0.68 eV, 40% of their mean size (0.11 eV without RPBE)", "signs": "agree"}, "clean": {"rev-vdW-DF2": 1.04, "r²SCAN+rVV10": 1.12, "optB88-vdW": 1.06, "RPBE": 1.57}}, "rise_from_the_clean_face_eV": {"rev-vdW-DF2": 0.45, "r²SCAN+rVV10": 0.48, "optB88-vdW": 0.43, "RPBE": 0.59, "range": "0.16 eV, 33% of their mean size (0.05 eV without RPBE)", "signs": "agree"}, "in_rev-vdW-DF2": {"bonded": "C to 3 Ru", "bonded_on_the_clean_face": "C to 3 Ru", "bonds_to_the_slab_Å": {"C1–Ru(s)": [1.98, 2.0, 2.02]}, "own_bonds_Å": {"C1–F2": 1.36}, "bader_charge_e": -0.54, "bader_charges_e": {"C1": 0.11, "F2": -0.64}, "work_function_eV": {"the_layer_alone": 4.43, "with_it": 4.55}, "wavenumbers_cm-1": "162 194 363 505 526 1035", "to_the_nearest_spectators_Å": ["C1–I(l) 3.39", "C1–I(l) 3.49", "F2–I(l) 4.26"], "structure_Å": "C1 0.00 0.00 1.26; F2 -0.10 0.00 2.62; Ru(s) -1.31 -0.78 0.00; Ru(s) 1.46 -0.83 0.13; Ru(s) 0.10 1.62 0.09; I(l) 2.26 -2.26 2.38; I(l) 0.31 3.34 2.23; I(l) -3.35 2.74 2.34"}, "run_times": ["a search for a fragment's layers with the learned potential PET-MAD (74 atoms): 681 s on 16 vCPUs (AMD EPYC).", "anneals by molecular dynamics, and relaxations with a learned potential, and not DFT (70 atoms): 118 s on one shared H100.", "relaxations with a learned potential, and not DFT, 2 runs (70 to 72 atoms): 1 to 2 s each on one shared H100.", "rev-vdW-DF2 relaxation of a slab in our DFT code, 9 runs (70 to 72 atoms): 32 to 152 s each on 16 vCPUs (AMD EPYC, Intel Xeon).", "rev-vdW-DF2 single point on a slab in our DFT code, with a search for lower electronic states, 3 runs (70 to 72 atoms): 19 to 732 s each on 16 vCPUs (AMD EPYC, Intel Xeon).", "a search for a fragment's poses with the learned potential PET-MAD (66 atoms): 80 s on 16 vCPUs (AMD EPYC).", "a search for a fragment's poses among spectators with the learned potential PET-MAD (72 atoms): 279 s on 16 vCPUs (Intel Xeon).", "r²SCAN+rVV10 single point on a slab in our DFT code, with a search for lower electronic states, 2 runs (70 to 72 atoms): 115 to 457 s each on 16 vCPUs (AMD EPYC, Intel Xeon).", "optB88-vdW single point on a slab in our DFT code, with a search for lower electronic states, 2 runs (70 to 72 atoms): 55 to 64 s each on 16 vCPUs (AMD EPYC).", "RPBE single point on a slab in our DFT code, with a search for lower electronic states, 2 runs (70 to 72 atoms): 43 to 67 s each on 16 vCPUs (AMD EPYC, Intel Xeon).", "rev-vdW-DF2 force constants of an adsorbate by finite differences in our DFT code (72 atoms): 188 s on 16 vCPUs (AMD EPYC)."]}